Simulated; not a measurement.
{"material": "amorphous Al₆₀Y₄₀ oxide", "nominal_atomic_percent": {"Al": 24.0, "O": 60.0, "Y": 16.0}, "how_its_cells_were_made": "The learned potential PET-MAD-S 1.6 cooled 6 melts of about 100 atoms (starting temperature 3200 to 4100 K) at 70 to 89 K/ps, with its pressure corrected to DFT's, to 45% of their starting temperature, and then to 300 K in a few ps. VASP, in r²SCAN+rVV10 without spin, then relaxed each glass's atoms and volume at 0 K. Springs kept the hot anions from pairing. So fast a quench leaves more disorder than a real glass has, and the composition may really crystallise or unmix.", "cell": "Number 6 of 6. One cell's values scatter about the glass's.", "atoms_in_the_cell": {"Al": 24, "O": 60, "Y": 16}, "structure": {"method": "A learned potential's quench, last relaxed in r²SCAN+rVV10 by our DFT code.", "cubic_cell_side_angstrom": 10.788, "positions_angstrom": {"Al": [[10.36, 5.4, 0.68], [3.91, 5.47, 8.25], [6.91, 3.04, 9.02], [6.05, 9.61, 1.69], [7.67, 3.47, 6.16], [1.43, 8.16, 8.85], [8.55, 6.4, 5.18], [4.21, 9.41, 8.01], [5.48, 1.32, 6.67], [10.18, 10.4, 9.46], [1.84, 6.88, 0.82], [0.06, 2.95, 2.71], [5.63, 1.65, 1.52], [8.39, 0.41, 6.75], [1.3, 1.13, 0.55], [2.5, 4.08, 4.69], [3.51, 9.42, 0.03], [3.39, 8.53, 3.0], [4.76, 4.37, 10.48], [5.25, 2.22, 4.11], [9.37, 2.35, 10.7], [6.25, 7.08, 7.19], [1.68, 0.26, 7.48], [0.55, 5.93, 6.8]], "O": [[1.35, 5.35, 0.18], [1.05, 7.38, 5.63], [4.27, 1.39, 2.66], [10.07, 2.3, 4.14], [2.82, 8.38, 7.85], [6.66, 0.03, 6.94], [4.81, 9.64, 9.63], [6.95, 9.94, 3.13], [4.78, 2.56, 0.3], [10.0, 3.97, 10.32], [8.76, 2.09, 6.47], [8.9, 6.3, 0.13], [2.28, 8.16, 10.47], [5.58, 2.05, 8.29], [7.23, 7.14, 8.62], [4.65, 8.02, 4.11], [0.97, 0.1, 5.9], [8.98, 10.56, 8.23], [4.24, 3.69, 3.88], [3.0, 5.76, 4.53], [2.29, 2.49, 5.36], [10.01, 9.86, 2.85], [6.2, 2.63, 5.63], [5.23, 8.56, 6.91], [6.53, 4.26, 10.24], [10.59, 1.05, 10.42], [2.61, 0.1, 0.01], [4.66, 6.11, 9.73], [0.81, 4.72, 5.37], [8.7, 10.26, 5.29], [4.3, 9.23, 1.62], [1.49, 1.9, 8.1], [2.03, 2.61, 10.74], [6.65, 2.32, 2.86], [7.13, 7.31, 5.65], [0.3, 6.9, 8.58], [4.72, 0.74, 5.12], [3.52, 0.2, 7.57], [10.64, 4.35, 7.66], [2.14, 9.36, 3.84], [2.79, 7.05, 2.28], [0.86, 9.87, 8.64], [2.32, 5.63, 7.52], [9.48, 7.2, 3.89], [1.25, 1.55, 2.26], [6.76, 5.81, 2.22], [10.12, 4.65, 2.31], [9.3, 2.31, 1.68], [8.05, 4.67, 4.88], [6.31, 0.28, 0.75], [4.94, 5.94, 6.92], [0.23, 7.07, 1.53], [3.68, 3.91, 9.07], [6.94, 8.51, 0.7], [7.57, 4.13, 7.78], [4.2, 4.92, 1.26], [9.55, 6.39, 6.57], [9.22, 9.5, 10.6], [1.57, 3.99, 3.09], [7.94, 1.84, 9.82]], "Y": [[6.65, 6.49, 10.73], [8.0, 4.17, 2.71], [0.18, 2.71, 6.19], [4.74, 5.81, 3.14], [9.14, 8.23, 1.64], [6.4, 9.34, 5.13], [3.61, 1.68, 9.34], [3.28, 7.31, 5.95], [10.69, 9.15, 4.84], [8.72, 0.69, 3.28], [0.78, 6.12, 3.63], [3.08, 3.15, 1.8], [7.26, 10.15, 9.71], [2.53, 0.7, 4.21], [1.32, 4.03, 9.18], [9.07, 5.72, 8.61]]}}, "density": {"method": "The volume that VASP's r²SCAN+rVV10 gave after the learned potential's quench.", "known_error": "It was 4% from the measured density (root mean square) in 45 oxide glasses and dense films.", "g_per_cm3": 4.01}, "thermal_conductivity": {"method": "Calculated by the harmonic theory of Allen and Feldman, in r²SCAN+rVV10 without spin, by our plane-wave PAW DFT code. That relaxed the cell's atoms again at its volume, to 0.003 eV/Å, and found its force constants by perturbation theory, at 500 eV and Γ. They were interpolated to 4×4×4 wavevectors, with the long-ranged forces of the Born charges. A mode's diffusivity sums its couplings to the others by the heat flux, and we gave that sum's delta function a Gaussian's standard deviation of 1.3 meV, which is four spacings of the lower half of the modes. The modes have Bose–Einstein statistics, and the structure is frozen at every temperature. Anharmonicity, the long free paths of sound waves, any electrons' heat and a film's interfaces are left out.", "known_error": "It usually reads low, and it failed its check on films. For about 55 bulk oxide glasses at room temperature, it gave a median 0.8 of the measured value, and 0.65 to 1.1 for eight in ten. About a quarter of those were measured as diffusivities, which we multiplied by our own heat capacities. For 19 oxide and nitride films the median was 0.8 too, but that range was 0.5 to 1.6, and it predicted the changes between one laboratory's films no better than assuming none. In–Zn and In–Ga–Zn oxides read 0.45 to 0.75, and no oxide of Hf or Zr could be checked. Other temperatures are nearly unchecked, and the cold values can be much lower still, as Si₃N₄'s was at 100 K.", "at_300_k_w_per_m_k": 0.999, "along_x_y_and_z_at_300_k_w_per_m_k": [1.01, 0.944, 1.04], "by_temperature_w_per_m_k": {"100 K": 0.452, "150 K": 0.661, "200 K": 0.813, "250 K": 0.921, "300 K": 0.999, "400 K": 1.1, "500 K": 1.15, "600 K": 1.19}}, "dielectric_response": {"method": "Perturbation theory in r²SCAN+rVV10 by our DFT code, on a shifted 2×2×2 mesh, with the ions' part from the harmonic modes at Γ. One soft mode can dominate that part in a cell.", "known_error": "These weren't themselves checked against measurements. In 356 oxide cells both constants were a median 2% above those of a method in VASP, whose static constant erred by about 25% against measured oxides. That one was 1.6 to 1.8 times too high for five of nine films with much La or Zr, and only 0.4 to 0.6 of the four highest measured constants, those of Nb₂O₅, SrTa₂O₆, LaLuO₃ and a bismuth borate.", "electronic_dielectric_constant": 3.23, "static_dielectric_constant": 11.5, "mean_born_charges_e": {"Al": 2.68, "O": -2.04, "Y": 3.64}}, "run_times": ["r²SCAN+rVV10 relaxation, perturbation theory with a field and Allen–Feldman sums in our DFT code (100 atoms): 402 s on 16 vCPUs (AMD EPYC)."]}